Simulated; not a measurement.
{"formula": "CaMg2Bi2", "space_group": "P-3m1", "property": "point defect", "of": {"defect": "Mg on Ca's site"}, "method": {"name": "HSE06 supercell at one k-point, with the atoms held where r²SCAN+rVV10 left them after a search in PBEsol, and corrected for its size", "program": "VASP 6.6.1, with our DFT code for the band gap and the permittivities, and pydefect 0.10.1 for the correction", "known_error": "This sort of defect wasn't checked systematically, but donors' levels deeper than 0.1 eV were 0.3 eV from measured ones on average, and anion vacancies' 0.5 eV."}, "notes": ["Charges from +2 to −2 were calculated, in a supercell of 50 atoms whose images lie 11.2 Å apart. There, at one mean-value k-point, away from Γ, VASP relaxed 13 defect structures with PBEsol, and then, with r²SCAN+rVV10, the best at each charge that the defect held. A relaxation stops, often at its first step in the second functional, once it is predicted to gain under 4 meV more in the first or 8 meV in the second, and that gain is counted. One that runs out of steps may have up to 50 meV left. The size correction (after Kumagai and Oba) uses a static permittivity of 16.1 to 18.0 by axis.", "An electron that might trap itself beside it wasn't sought. Places off the site weren't searched at a charge of 0, and so small an ion may lie lower at one. Only the nearest neighbours are listed, so longer bonds may be left out.", "The remaining notes are on the crystal's structure and ground state.", "The ground state's two gaps alone don't show whether spin–orbit coupling has inverted the bands.", "Without spin–orbit coupling, the gap in r²SCAN+rVV10 of a compound of Pb, Bi or Po can be far wider than the real one, as it is in PbTe and Bi₂Te₃.", "With spin–orbit coupling a gap in r²SCAN+rVV10 is usually too narrow, unless the bands are inverted, so it needn't be nearer the real one than the gap without."], "structure": {"cell": {"a": 4.735, "c": 7.652}, "sites": [["Ca", "1a", 0, 0, 0], ["Mg", "2d", "1/3", "2/3", 0.3715], ["Bi", "2d", "1/3", "2/3", 0.7591]], "relaxed_in": "r²SCAN+rVV10", "starting_structure": "a measured one from the Crystallography Open Database"}, "values": {"host_band_gap_eV": 1.12, "stable_charges": [0], "transition_levels": []}, "ground_state": {"method": "r²SCAN+rVV10", "program": "our DFT code", "energy_above_hull_meV_per_atom": 0, "magnetic_order": "none"}, "notes_on_the_results": {"notes": ["VASP then ran HSE06 on one of the defect's structures and on the perfect cell, with the atoms held. Those are the states that were stable in r²SCAN or might become so, and the hybrid hasn't tested any other charge. The valence-band top is the perfect cell's highest level, moved by r²SCAN's step from its k-point to the true top, and the gap of 1.1 eV is HSE06's by our DFT code. These values leave out spin–orbit coupling, which narrows the ground state's gap by 0.58 eV.", "The defect is neutral at every Fermi level, with no level found in the gap. No positive state was found to be stable in the gap. No negative state was found to be stable in the gap.", "Counting from the valence-band top, the study from r²SCAN+rVV10's energies, in the same gap, has no level in the gap.", "At a charge of 0, it has 6 Bi at 3.19 to 3.23 Å and 6 Mg at 3.95 Å, where Ca had 6 Bi at 3.30 Å and 6 Mg at 3.94 Å."]}, "run_times": {"this_property": ["Our DFT code, r²SCAN single point, 2 runs (5 atoms): 6 s (75 k-points) and 9 s (288 k-points) on 4 vCPUs (Intel Xeon).", "Our DFT code, r²SCAN single point with band energies, 3 runs (5 atoms): from 6 s (75 k-points, bands at 25 k-points) to 10 s (75 k-points, bands at 68 k-points) on 4 vCPUs, summing to 22 s.", "Our DFT code, HSE06 single point (5 atoms, 144 k-points): 21 s on 16 vCPUs (AMD EPYC).", "Our DFT code, r²SCAN DFPT Γ-point phonons, permittivity and Born charges with their ground state (5 atoms, 196 k-points, further k-points of its own for the field's response): 39 s on 16 vCPUs (AMD EPYC).", "pydefect, finite-size charge corrections, 12 runs: 3 to 4 s each on 4 vCPUs (Intel Xeon), summing to 42 s.", "Its runs, timed or not, include those on the perfect crystal, and the semilocal search for the defect's structures."]}}